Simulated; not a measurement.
{"formula": "Ti2Ni2AlSb", "space_group": "I-42d", "property": "relaxed structure and formation energy", "method": {"name": "r²SCAN", "program": "dft", "known_error": "On alloys and other crystals with few anions or none in our tests, it missed measured formation enthalpies by 0.05 eV per atom and volumes by 1.5% on average. Its competing phases and elements may have used one too. Put on one zero, their energies agreed within 0.13 meV per atom in nine of ten, but about one magnetic run in fifty ended in another state."}, "notes": ["A learned potential took the relaxation's first steps, and DFT finished it. No distortion of lower symmetry was looked for, except any that an order of spins or orbitals brings, so the crystal may be unstable against one.", "The values with spin–orbit coupling rest on a further run, with no atom moved. All the others leave it out.", "The hull is built from a list of measured and predicted phases of these elements, in the same method. Most of those were relaxed by a learned potential and then loosely by DFT, which in a few left the potential's cell as it was.", "In our tests the cohesive energies of 22 transition metals missed by 0.4 eV per atom on average, and a compound carries its elements' errors in proportion.", "Our list of phases has no other structure of this formula, so none was compared.", "In an intermetallic compound, boride, carbide or silicide of a transition metal, the gap in r²SCAN can be too wide as well as too narrow."], "caution": "Some of these results are doubtful; see the notes after them.", "structure": {"cell": {"a": 5.797, "c": 11.597}, "sites": [["Ti", "8c", 0, 0, 0.2432], ["Ni", "8d", 0.2422, 0.25, 0.125], ["Al", "4a", 0, 0, 0], ["Sb", "4b", 0, 0, 0.5]], "relaxed_in": "r²SCAN", "before_relaxation": {"source": "a calculated one from the Open Quantum Materials Database", "space_group": "I-42d", "cell": {"a": 5.825, "c": 11.65}, "sites": [["Ti", "8c", 0, 0, 0.2431], ["Ni", "8d", 0.241, 0.25, 0.125], ["Al", "4a", 0, 0, 0], ["Sb", "4b", 0, 0, 0.5]]}}, "values": {"formation_energy_eV_per_atom": -0.632, "energy_above_hull_meV_per_atom": 0, "cohesive_energy_eV_per_atom": 4.77, "band_gap_eV": 0.69, "gap_is_direct": false, "least_direct_gap_eV": 0.7, "density_g_per_cm3": 6.17, "volume_Å3_per_atom": 16.24, "magnetic_order": "none", "formation_energy_with_spin_orbit_eV_per_atom": -0.631, "band_gap_with_spin_orbit_eV": 0.69, "least_direct_gap_with_spin_orbit_eV": 0.69, "dimensions_of_bonding": 3, "is_polar": false, "nearest_neighbours_Å": {"Ti–Ni": 2.44, "Ni–Al": 2.48, "Ni–Sb": 2.54}, "neighbours": {"Ti": "4 Ni (2 at 2.44 and 2 at 2.58 Å), 3 Al (1 at 2.82 and 2 at 2.90 Å) and 3 Sb (2 at 2.90 and 1 at 2.98 Å)", "Ni": "4 Ti (2 at 2.44 and 2 at 2.58 Å), 2 Al at 2.48 Å and 2 Sb at 2.54 Å", "Al": "4 Ni at 2.48 Å and 6 Ti (2 at 2.82 and 4 at 2.90 Å)", "Sb": "4 Ni at 2.54 Å and 6 Ti (4 at 2.90 and 2 at 2.98 Å)"}, "shortest_distances_of_other_pairs_Å": {"Ti–Ti": 3.99}, "lowest_mixture_of_other_formulas": [{"formula": "Ni2TiAl", "space_group": "Fm-3m", "share_of_atoms": 0.408, "formation_energy_eV_per_atom": -0.636, "structure_is_from": "the Materials Project"}, {"formula": "Ti10AlSb5", "space_group": "I422", "share_of_atoms": 0.272, "formation_energy_eV_per_atom": -0.577, "structure_is_by_analogy": true}, {"formula": "Ti3Ni4Sb4", "space_group": "I-42m", "share_of_atoms": 0.225, "formation_energy_eV_per_atom": -0.629, "structure_is_from": "OQMD"}, {"formula": "NiAl", "space_group": "Pm-3m", "share_of_atoms": 0.095, "formation_energy_eV_per_atom": -0.676, "structure_is_from": "the Materials Project"}], "energy_above_that_mixture_meV_per_atom": -10}, "notes_on_the_results": {"notes": ["With a gap as narrow as this crystal's, r²SCAN can put the wrong valley lowest, as it does in Ge.", "The formation energy is relative to ω-Ti (lower in r²SCAN than its usual form), ferromagnetic fcc Ni, fcc Al and rhombohedral Sb.", "No moments survive from a start with parallel spins.", "The band gap is indirect, from a point near k = (0.18, 0.18, 0) to Γ. At their nearest, the two edges' k-points lie 0.28 Å⁻¹ apart. The least direct gap lies at Γ. Here k is in the reciprocal axes of the conventional cell."]}, "run_times": {"relaxation_and_ground_state": ["The learned potential PET-OMat, first guess at the structure, which DFT may not use (12 atoms): 7 s on 4 vCPUs (AMD EPYC).", "r²SCAN single point, 4 runs (12 atoms): from 11 s (75 k-points) to 26 s (75 k-points, spin-polarised) on 4 vCPUs (AMD EPYC), summing to 75 s.", "r²SCAN relaxation (12 atoms, 5×5×5 k-mesh, 5 steps): 22 s on 4 vCPUs (AMD EPYC).", "r²SCAN single point with band energies, 2 runs (12 atoms, 147 k-points): 20 s (bands at 24 k-points) and 35 s (bands at 70 k-points) on 4 vCPUs (AMD EPYC).", "r²SCAN+SOC single point with band energies (12 atoms, 75 k-points, bands at 8 k-points): 17 s on 16 vCPUs (AMD EPYC).", "Together these used 15 vCPU-minutes."]}}